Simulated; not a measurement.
{"material": "P-62m Pd₂Si(10-10) on Pnma TiSi(001)", "family": "joints between two conductors", "design": {"substrate": "TiSi", "film": "Pd2Si", "fit": 1}, "method": "One abrupt interface between two stoichiometric slabs in vacuum, at 0 K, with the film strained to the substrate. Each crystal was relaxed beforehand in r²SCAN+rVV10 in VASP. The learned potential PET-MAD ranked its faces and endings, and with D3 chose the arrangement, and but for a ferromagnet set the film's thinning and inner displacements and each slab's far face, which DFT holds as they are. r²SCAN+rVV10 in our DFT code (PAW, 480 eV, dipole correction) relaxed up to 6 Å on each side of the interface, and the same atoms of each slab alone, for up to three pairs of endings. The values are those of the pair with the highest work of separation less what its two cuts cost in the potential.", "check_against_measurements": {"summary": "The works were compared with published values for 30 pairs. The 6 pairs of solid elements, whose values rest on estimated surface energies, were 0.27 J/m² off (root mean square), but the 24 of a metal on a carbide, nitride or boride, mostly measured as liquid drops and then raised by 28% (the median by which the solid metals' calculated surface energies exceed their liquids' measured surface tensions), were 1.3 J/m² too high on average, and their differences hardly beat predicting none (1.15 against 1.26 J/m²). The work functions of 41 faces, nearly all of elements, were 0.31 eV off, and 0.11 eV too low on average. Works between other compounds, and the distance, are unchecked. About a fifth of the library was added after this comparison: most of its magnets, ordered alloys and semimetals, every crystal of over 24 atoms, and those with Pr, Nd or a noble gas.", "properties": {"work of separation": {"bar": "missed, with an error in a change of 1.18 J/m², against a bar of 0.45 and 1.44 for predicting no change", "least_change_taken_as_resolved": "1.45 J/m²"}, "contact potential": {"bar": "missed, with an error in a change of 0.41 eV, against a bar of 0.30 and 0.82 for predicting no change", "least_change_taken_as_resolved": "0.45 eV"}}}, "known_limit": "Where a line on other endings gives only their values, their warnings weren't printed. Such an ending may have a field, charge in its bands, next to no gap or rearranged atoms, as about half of those in a test of junctions did.", "warnings": ["Nothing tests whether the two crystals would react, or whether this interface could be grown. Other faces, endings or oxygen contents can give very different values."], "substrate": {"formula": "TiSi", "space_group": "Pnma", "lattice_lengths_A": [6.5, 3.627, 4.988], "face": "(001)", "cells_in_the_ending": 1, "outer_planes_before_relaxing": "TiSi, TiSi at 1.2 Å, TiSi at 2.5 Å", "bare_work_function_eV": 3.98}, "film": {"formula": "Pd2Si", "space_group": "P-62m", "lattice_lengths_A": [6.466, 6.466, 3.492], "face": "(10-10)", "cells_in_the_ending": 1, "outer_planes_before_relaxing": "Pd, Si at 0.4 Å, Pd at 0.7 Å, Pd at 1.9 Å", "bare_work_function_eV": 4.63}, "fit": "1 cell of Pd₂Si(10-10) on 1 of TiSi(001), with [0001] along [010], in 23.6 Å² and 47 atoms; the film is strained by +3.9% and +0.5% in the plane and −2.7% along its normal", "values": {"work_of_separation_J_per_m2": 3.52, "shortest_distance_across_A": 2.36, "contact_potential_eV": 0.65}, "standard_errors": {"work_of_separation_J_per_m2": 0.13, "contact_potential_eV": 0.05, "shortest_distance_across_A": 0.01}, "definitions": {"work_of_separation_J_per_m2": "The energy to part the interface into two relaxed slabs, with the film still strained.", "shortest_distance_across_A": "The shortest distance between an atom of the substrate and one of the film.", "contact_potential_eV": "The film's work function less the substrate's, on the bare faces that join.", "standard_errors": "Rough allowances for tied endings, a field in a slab or charge in r²SCAN's bands. They aren't statistical, and leave out the method's own error."}, "search": ["the learned potential PET-MAD, with D3's dispersion, relaxed 48 placings of 3 pairs of endings, and has a work of separation of 3.86 J/m² for this one", "TiSi ends, before relaxing and in one cell of its face, in TiSi, TiSi at 1.2 Å, TiSi at 2.5 Å", "Pd₂Si ends, before relaxing and in one cell of its face, in Pd, Si at 0.4 Å, Pd at 0.7 Å, Pd at 1.9 Å"], "other_endings": ["in the same DFT with Pd₂Si ending in Pd, Si at 0.3 Å, Pd at 0.7 Å, Pd₂Si at 2.2 Å, which ranks 0.10 J/m² behind: contact potential +0.75 eV and work of separation 3.26 J/m²", "in the same DFT with Pd₂Si ending in Pd₂Si, Pd at 1.5 Å, Si at 1.9 Å, Pd at 2.2 Å, which ranks 0.20 J/m² behind: contact potential +0.70 eV and work of separation 3.32 J/m²", "another pair of endings ties with the first, in this ranking or in the potential's alone, so its values could have come first"], "bonding": "shortest distance across 2.36 Å (Pd–Si, the film's atom first); contacts within 1.17 times their covalent radii and 0.7 Å of both atoms' shortest: Pd–Si 17.0 per nm² at 2.36–2.58 Å, Si–Si 4.2 per nm² at 2.43 Å, Si–Ti 8.5 per nm² at 2.60 Å, Pd–Ti 29.7 per nm² at 2.93–3.23 Å", "structure": {"cell_A": [[3.627, 0.0, 0.0], [0.0, 6.5, 0.0], [0.0, 0.0, 40.32]], "symbols": "Ti Si Si Ti Ti Si Si Ti Ti Si Si Ti Ti Si Si Ti Ti Si Si Ti Pd Pd Si Pd Si Pd Pd Si Pd Pd Pd Si Pd Si Pd Pd Si Pd Pd Pd Si Pd Si Pd Pd Si Pd", "substrate_atoms": 20, "positions_from_the_learned_potential_A": [[0.9, 1.91, 6.71], [2.72, 0.22, 6.62], [2.72, 3.55, 7.54], [0.9, 5.38, 7.78], [2.72, 1.16, 9.06], [0.91, 2.98, 9.1], [0.91, 6.21, 10.17], [2.72, 4.4, 10.22], [0.91, 2.11, 11.51], [2.72, 0.29, 11.59], [2.72, 3.54, 12.64], [0.91, 5.33, 12.7], [2.72, 1.16, 13.98], [0.91, 2.96, 14.08], [0.91, 6.2, 15.07], [2.72, 4.36, 15.26], [0.91, 2.11, 16.48], [2.72, 0.29, 16.44], [2.72, 3.42, 17.73], [0.91, 5.31, 17.57], [0.91, 2.29, 33.37], [2.72, 0.03, 33.7], [0.91, 4.93, 33.65], [2.72, 4.1, 32.33], [2.72, 1.68, 31.96], [0.91, 6.17, 31.48], [0.91, 3.11, 30.4], [2.72, 5.03, 30.09], [2.72, 0.94, 29.73], [0.91, 5.71, 28.29], [2.72, 3.5, 28.29], [0.91, 1.79, 28.29], [2.73, 0.94, 26.86], [2.72, 5.06, 26.49], [0.91, 3.07, 26.13], [0.91, 6.32, 25.0], [2.72, 1.81, 24.65], [2.72, 4.19, 24.28], [0.91, 2.43, 22.91], [2.72, 0.24, 22.82], [0.91, 5.06, 22.87], [2.72, 4.13, 21.5], [2.73, 1.79, 21.0], [0.91, 6.34, 20.64], [0.91, 3.09, 19.51], [2.72, 5.17, 19.43], [2.72, 1.04, 18.7]], "relaxed_positions_A": [[0.9, 1.91, 6.71], [2.72, 0.22, 6.62], [2.72, 3.55, 7.54], [0.9, 5.38, 7.78], [2.72, 1.16, 9.06], [0.91, 2.98, 9.1], [0.91, 6.21, 10.17], [2.72, 4.4, 10.22], [0.91, 2.11, 11.51], [2.72, 0.29, 11.59], [2.72, 3.54, 12.64], [0.91, 5.34, 12.7], [2.72, 1.15, 14.0], [0.91, 2.97, 14.09], [0.91, 6.2, 15.09], [2.72, 4.36, 15.29], [0.91, 2.11, 16.51], [2.72, 0.27, 16.46], [2.72, 3.42, 17.78], [0.91, 5.32, 17.61], [0.9, 2.24, 33.42], [2.72, -0.02, 33.76], [0.91, 4.88, 33.7], [2.72, 4.04, 32.38], [2.72, 1.63, 32.01], [0.91, 6.11, 31.53], [0.91, 3.05, 30.46], [2.72, 4.98, 30.14], [2.72, 0.89, 29.78], [0.91, 5.66, 28.34], [2.72, 3.44, 28.34], [0.91, 1.74, 28.34], [2.72, 0.89, 26.91], [2.72, 5.01, 26.54], [0.91, 3.02, 26.18], [0.91, 6.26, 25.05], [2.72, 1.76, 24.7], [2.72, 4.14, 24.33], [0.91, 2.4, 22.96], [2.72, 0.2, 22.85], [0.91, 5.01, 22.93], [2.72, 4.11, 21.52], [2.72, 1.76, 21.03], [0.91, 6.33, 20.68], [0.91, 3.08, 19.51], [2.72, 5.17, 19.47], [2.72, 1.01, 18.7]], "largest_force_eV_per_A": 0.012}, "run_times": ["structure search with the learned potential PET-MAD and D3 (47 atoms): 149 s on 16 vCPUs (AMD EPYC).", "r²SCAN+rVV10 relaxation of a slab in our DFT code, 7 runs (20 to 47 atoms): 38 to 154 s each on 16 vCPUs (AMD EPYC, Intel Xeon).", "r²SCAN+rVV10 single point of a slab in our DFT code, 7 runs (20 to 47 atoms): 21 to 384 s each on 16 vCPUs (AMD EPYC, Intel Xeon)."]}